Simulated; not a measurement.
{"formula": "Y6Au2TeSe3", "space_group": "C2/m", "property": "band gap", "method": {"name": "HSE06, without phonons or spin–orbit coupling, but for the values that name the coupling", "program": "dft", "known_error": "In our tests HSE06 closed several narrow gaps, of up to 0.3 eV, and an optical one of 0.75 eV. A zero can also be false where the real crystal has a lower symmetry."}, "notes": ["The calculation keeps the crystal's symmetry, so it could miss a gap that needs orbitals or charges to order, or atoms to pair."], "structure": {"cell": {"a": 18.485, "b": 4.04, "c": 8.51, "beta": 107.52}, "sites": [["Y", "4i", 0.1611, 0, 0.6031], ["Y", "4i", 0.176, 0, 0.1172], ["Y", "4i", 0.4896, 0, 0.728], ["Au", "4i", 0.3211, 0, 0.6317], ["Te", "2a", 0, 0, 0], ["Se", "2c", 0, 0, 0.5], ["Se", "4i", 0.3413, 0, 0.1463]], "relaxed_in": "r²SCAN+rVV10", "starting_structure": "a calculated one from the Alexandria database"}, "values": {"band_gap_eV": 0.0, "band_gap_with_spin_orbit_eV": 0.0}, "ground_state": {"method": "r²SCAN+rVV10", "program": "dft", "energy_above_hull_meV_per_atom": 40, "band_gap_eV": 0.0, "band_gap_with_spin_orbit_eV": 0.0, "magnetic_order": "none"}, "notes_on_the_results": {"notes": ["When HSE06 is made self-consistent with spin–orbit coupling, there is still no gap."]}, "run_times": {"this_property": ["HSE06 single point with band energies (12 atoms, 80 k-points, bands at 14 k-points): 36 s on 32 vCPUs (AMD EPYC).", "r²SCAN+SOC single point with band energies (12 atoms, 96 k-points, with a search for the band edges over many further k-points): 71 s on 16 vCPUs (Intel Xeon).", "HSE06+SOC single point with band energies (12 atoms, 80 k-points, bands at 2 k-points): 7.8 min on 16 vCPUs (AMD EPYC).", "r²SCAN single point (12 atoms, 36 k-points): 8 s on 4 vCPUs (Intel Xeon).", "r²SCAN single point (12 atoms, 288 k-points): 11 s on 16 vCPUs (AMD EPYC).", "r²SCAN single point with band energies (12 atoms, 160 k-points, bands at 225 k-points): 22 s on 16 vCPUs (AMD EPYC).", "Together these used 2.9 vCPU-hours."]}}